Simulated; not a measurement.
{"formula": "NbPd14Zn", "space_group": "P4/mmm", "property": "electric field gradients and quadrupole couplings", "method": {"name": "r²SCAN", "program": "our DFT code", "known_error": "In our tests on 74 crystals, 83 quadrupole couplings of various elements lay typically 10% from the measured ones, and within 25% four times in five, though small ones can be far off."}, "notes": ["The gradients are for atoms at rest. Vzz is the tensor's principal value of largest size. A coupling is the size of eQVzz/h, for the isotope's tabulated quadrupole moment Q (Stone, IAEA, INDC(NDS)-0833, 2021). A site's number counts its element's sites in the structure's order."], "caution": "Some of these results are doubtful; see the notes after them.", "values": {"sites": {"Nb": {"Vzz_1e21_V_per_m2": -2.14, "asymmetry": 0.0, "Vzz_axis": "along c", "isotope": "93Nb", "quadrupole_coupling_size_MHz": 16.6, "highest_NQR_line_MHz": 2.76}, "Pd1": {"Vzz_1e21_V_per_m2": -0.83, "asymmetry": 0.0, "isotope": "105Pd", "quadrupole_coupling_size_MHz": 13.3, "highest_NQR_line_MHz": 3.99}, "Pd2": {"Vzz_1e21_V_per_m2": -3.51, "asymmetry": 0.0, "isotope": "105Pd", "quadrupole_coupling_size_MHz": 56.0, "highest_NQR_line_MHz": 16.8}, "Pd3": {"Vzz_1e21_V_per_m2": -1.31, "asymmetry": 0.77, "isotope": "105Pd", "quadrupole_coupling_size_MHz": 20.9, "highest_NQR_line_MHz": 5.75}, "Pd4": {"Vzz_1e21_V_per_m2": 7.87, "asymmetry": 0.37, "isotope": "105Pd", "quadrupole_coupling_size_MHz": 126, "highest_NQR_line_MHz": 36.7}, "Pd5": {"Vzz_1e21_V_per_m2": 5.33, "asymmetry": 0.42, "isotope": "105Pd", "quadrupole_coupling_size_MHz": 85.1, "highest_NQR_line_MHz": 24.7}, "Zn": {"Vzz_1e21_V_per_m2": -0.3, "asymmetry": 0.0, "isotope": "67Zn", "quadrupole_coupling_size_MHz": 0.899, "highest_NQR_line_MHz": 0.27}}}, "structure": {"cell": {"a": 5.56, "c": 7.732}, "sites": [["Nb", "1a", 0, 0, 0], ["Pd", "1b", 0, 0, 0.5], ["Pd", "1d", 0.5, 0.5, 0.5], ["Pd", "2e", 0, 0.5, 0.5], ["Pd", "2f", 0, 0.5, 0], ["Pd", "8r", 0.2491, 0.2491, 0.2434], ["Zn", "1c", 0.5, 0.5, 0]], "relaxed_in": "r²SCAN", "starting_structure": "a calculated one from the Alexandria database"}, "ground_state": {"method": "r²SCAN", "program": "our DFT code", "energy_above_hull_meV_per_atom": 33, "magnetic_order": "none"}, "notes_on_the_results": {"notes": ["By Löwdin's projections, Nb's d orbitals hold 3.90 electrons, and dxy + dx²−y² − (dxz + dyz)/2 − dz² is −0.03, with z along the axis of Vzz. These counts move charge from anions to cations, so they compare only between sites with like neighbours, and to about 0.03 electron. A positive imbalance makes Vzz more positive, but uneven p orbitals, which aren't counted, often outweigh it.", "The gradient at Pd1, Pd2, Pd3, Pd4 and Pd5 is what is left of large parts that cancel. In our repeats of gradients over 0.3 × 10²¹ V/m² that passed our other checks, our DFT code's and VASP's sizes differed by over a quarter at 3 of 36 sites of Pd and 12 of 55 of Pt.", "At Pd1, Pd2, Pd3, Pd4, Pd5 and Zn, a coarser mesh of k-points may change the gradient by up to a quarter, or by 0.04 × 10²¹ V/m² where it is small."]}, "run_times": {"this_property": ["Our DFT code, r²SCAN single point with electric field gradients (16 atoms, 768 k-points): 34 s on 16 vCPUs (Intel Xeon).", "Our DFT code, r²SCAN single point with electric field gradients (16 atoms, 392 k-points): 78 s on 4 vCPUs (Intel Xeon).", "Our DFT code, r²SCAN single point (16 atoms, 864 k-points): 45 s on 16 vCPUs (Intel Xeon).", "Together these used 26 vCPU-minutes."]}}